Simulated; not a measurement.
{"formula": "C16H12Cl4N2O2", "space_group": "C2/c", "property": "refractive index and optical absorption", "method": {"name": "r²SCAN+rVV10 by independent particles, moved to HSE06's gap, without excitons, local fields, phonons or spin–orbit coupling", "program": "dft", "known_error": "In our tests on three crystals of molecules or rare-gas atoms the refractive index was 6 to 9% too high, partly because their relaxed cells are denser than the measured ones."}, "notes": ["Local fields, which are strong in a molecule or a molecular ion, would lower the index most along its bonds, and can halve the birefringence, though they hardly changed a carbonate's.", "The onsets rest on HSE06's gap, which is too narrow in such crystals, and leave out excitons, which lower a real edge and so take back much of that error, or reverse it. In our two tests, that gap lay 0.3 and 0.4 eV above the measured edge of absorption."], "caution": "The crystal's structure or ground state is in some doubt; see the notes after the results.", "values": {"refractive_index_at_long_wavelengths": 1.92, "electronic_permittivity": 3.7, "refractive_index_at_589_nm": 2.08, "refractive_index_at_589_nm_by_polarisation": {"at 12° from a": 1.62, "at 36° from c": 2.17, "along b": 2.36}, "birefringence_at_long_wavelengths": 0.521, "birefringence_at_589_nm": 0.744, "abbe_number": null, "onset_of_direct_absorption_at_1_per_μm_eV": 2.52, "onset_above_band_gap_eV": 0.03, "onset_of_direct_absorption_at_10_per_μm_eV": 2.81, "direct_absorption_at_589_nm_per_μm": 0, "efficiency_of_an_ideal_solar_cell_0.5_μm_thick_by_direct_absorption_percent": 11.8}, "structure": {"cell": {"a": 19.154, "b": 10.092, "c": 8.829, "beta": 114.04}, "sites": [["C", "8f", 0.063, 0.2423, 0.1459], ["C", "8f", 0.0753, 0.3751, 0.1745], ["C", "8f", 0.0943, 0.15, 0.2757], ["C", "8f", 0.1219, 0.421, 0.3349], ["C", "8f", 0.1393, 0.1935, 0.4325], ["C", "8f", 0.1388, 0.4424, 0.8546], ["C", "8f", 0.1577, 0.3309, 0.4728], ["C", "8f", 0.2122, 0.7451, 0.5107], ["H", "8f", 0.0523, 0.4458, 0.0738], ["H", "8f", 0.0832, 0.0453, 0.251], ["H", "8f", 0.1122, 0.3756, 0.7504], ["H", "8f", 0.1683, 0.1953, 0.9163], ["H", "8f", 0.2113, 0.4597, 0.0871], ["H", "8f", 0.2209, 0.2195, 0.134], ["O", "8f", 0.2016, 0.3699, 0.6163], ["N", "8f", 0.1872, 0.3911, 0.9931], ["Cl", "8f", 0.0105, 0.1859, 0.9452], ["Cl", "8f", 0.1786, 0.0794, 0.5914]], "relaxed_in": "r²SCAN+rVV10", "starting_structure": "a measured one from the Crystallography Open Database"}, "ground_state": {"method": "r²SCAN+rVV10", "program": "dft", "energy_above_hull_meV_per_atom": 300, "magnetic_order": "none"}, "notes_on_the_results": {"notes": ["Every transition is moved up by 0.68 eV, which makes the least direct gap 2.52 eV, as in HSE06. The band gap in HSE06 is 2.49 eV, and without phonons nothing is absorbed between the two.", "The transition across r²SCAN+rVV10's least direct gap, at Γ, is weak: its Kane energy 2|p|²/m is 0.52 eV, as a mean over polarisations. That is summed over the 2 transitions within about 0.03 eV of the lowest. The first transition at that point whose mean Kane energy is 1 eV or more lies 2.03 eV higher.", "Some polarisation reaches 1 per μm at 2.52 eV, and at 2.81 eV all of them do, a spread of 0.29 eV. The first polarisation lies along b and the last perpendicular to the bc plane, 90° apart.", "Up to 10 eV, the mean ε₂, smoothed by 0.1 eV, has 5 peaks, of which the lowest in energy and the most prominent are 2.7 at 3.0 eV, 2.5 at 4.4 eV, 3.0 at 5.0 eV and 3.1 at 5.6 eV.", "The mean index rises by 0.3475 from 656 to 486 nm, for an Abbe number of 3.1, which doesn't count, since the crystal absorbs at or near those wavelengths.", "Sunlight (AM1.5G) offers 6.3 mA/cm² above the band gap of 2.49 eV, of which a film 500 nm thick on a mirror, with no reflection at its front, absorbs 5.9. With only the radiative loss of a perfect absorber with that gap, a film's efficiency would be 11.8%.", "The remaining notes are on the crystal's structure and ground state.", "Its volume ends 7% smaller than in the measured structure from which it began. The calculation leaves out thermal and zero-point expansion.", "In our tests on crystals of molecules, so narrow a gap in r²SCAN+rVV10 was typically 25 to 40% narrower than HSE06's, which may itself be too narrow."]}, "run_times": {"this_property": ["HSE06 single point with band energies (72 atoms, 16 k-points, bands at 3 k-points): 51 s on 32 vCPUs (Intel Xeon).", "r²SCAN+rVV10 single point with independent-particle optics (72 atoms, 30 k-points, 308 bands, k·p interpolation between the k-points): 79 s on 16 vCPUs (Intel Xeon).", "r²SCAN+rVV10 single point with independent-particle optics (72 atoms, 30 k-points, 1 k-point for the optics, 95 empty bands): 60 s on 16 vCPUs (Intel Xeon).", "Together these used 64 vCPU-minutes."]}}